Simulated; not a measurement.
{"what": "the O 1s XPS line, atom by atom", "series": ["the O 1s line in this stack, by the atom's bonds and depth, with typical atoms of the commonest and the most unlike bondings", "the O 1s line of a film, from that of the β-Ga₂O₃ beside it, by the film", "the O 1s line of O in each bonding at an interface, from that of the β-Ga₂O₃ there, by the stack"], "stack": "amorphous SiO₂ on β-Ga₂O₃(001)", "model": "The clean cell has 289 atoms and is 12.2 × 12.3 Å in the plane. It repeats 11 Å of β-Ga₂O₃ and 13 Å of amorphous SiO₂, with no vacuum. The periodic stack has 11 Å of β-Ga₂O₃(001), at its own lattice, and 13 Å of amorphous SiO₂, with two abrupt interfaces and no hydrogen. The glass was melted and quenched between the crystal's faces, with springs to keep the crystal whole, on the learned potential NEP89, and then annealed on the learned potential PET-MAD, while a restraint kept the layers from polarising along the normal. This one was chosen from 8 that r²SCAN relaxed, by their energies, gaps, built-in fields and odd coordinations. r²SCAN aged it by keeping whichever of 420 local disturbances lowered it, and relaxed its atoms and its period. In r²SCAN its highest filled orbital is a tail state, mostly on one O atom. That lies in the gap, 0.8 eV over the fourth highest, and can take a hole from a defect. It is one model of many possible local structures.", "method": "XPS binding energies by ΔSCF in VASP 6.6.1, with plane waves to 420 eV and PAW potentials, in the screened hybrid HSE06, the meta-GGA r²SCAN and the GGA PBEsol, each self-consistent. A binding energy is the total energy with one core electron taken from one atom, less the ground state's, with the atoms held. The valence electrons relax about the hole. The hole is spherical and has no spin, and the other core electrons are frozen, so there are no multiplets, spin–orbit splittings, satellites or widths. The structures were relaxed beforehand in our DFT code's HSE06. The runs have the one k-point (¼, ¼, ¼). The electron leaves the cell, and the hole's periodic images are removed by this study's own solution of Komsa and Pasquarello's model, with the layers' calculated optical permittivities. That leaves a lone hole at its nearest interface, with the thick layer on each side going on for ever, and with any layer of under 8.5 Å between them as it is. No layer has free carriers. The PAW files are Ga_d, O and Si_GW. VASP's warning from BRMIX comes once, as a charged cell's run starts from neutral atoms' densities, and is harmless there. Where mixing didn't settle, a run went on by direct minimisation, and any error from FEXCP is that first try's.", "known_errors": "Against measurements, this study's HSE06 values (r²SCAN's at metals) were off on average by 0.32 eV (28.4%) in 55 shifts of atoms at interfaces or defects (with the right sign in 50 of the 51 of 0.3 eV or more), 0.33 eV (12.1%) in 16 shifts between layers (with the right sign in 16 of the 16 of 0.3 eV or more) and 0.42 eV (42% of a typical shift of 1 eV) in 38 lines counted from another element's or from a metal's Fermi level. Our marks are 25% with nine right signs in ten for each of the first two groups, and 0.5 eV for the third. By those, the first misses. Without GeO₂'s values, whose miss led us to change Ge's PAW file, the first group was 0.29 eV (26.6%) off, and the first misses. 49 more measured values have no calculated one. A measured peak's assignment to a bonding is itself often inferred, and some were measured on another shell, as Ga's and Ge's 3d. Of the shifts in the first two groups, O's 12 were 0.50 eV (32.1%) off. As a test of the frozen core, HSE06's shifts between gas molecules were set against all-electron ΔSCF in PySCF: O 1s was, on average over 15 shifts, 0.02 eV (1%) off. In r²SCAN, a cell of twice the area moved six shifts in three clean stacks by up to 0.04 eV (4% of a shift of 1 eV), and a 4 × 4 mesh of k-points by up to 0.01. A shift between two layers includes this model's interface dipole. Its error can only be judged from the band offsets, which have the functional's own error too. In our DFT code's HSE06 its barrier for holes from β-Ga₂O₃ into amorphous SiO₂, as a mean over its interfaces, is 0.94 eV (94%) under the median of 3 laboratories' measurements, which span 0.8 eV.", "conventions": "A shift is positive where the binding energy is higher, and counts from a layer's mean line in the clean stack: O 1s from that of the β-Ga₂O₃. A mean line is that of the layer's regular inner atoms, with their mean initial state and the mean screening of up to three of them. A shift's initial-state part is that of the core's Kohn–Sham level in the ground state, and its final-state part is the rest, which comes from how the hole is screened. Each binding energy is calculated as a difference from the same line in a gas, and put on an absolute scale by the measured O 1s at 539.9 eV in H₂O (as given in Huang, J. Chem. Theory Comput., 20, 7990, 2024). A shift uses no measured value. The valence edge of β-Ga₂O₃ is its bulk's, at the layer's middle in the clean stack, in each functional's own bands, and a crystal's includes spin–orbit coupling. Its distance from this cell's last filled level is our DFT code's, with r²SCAN's for PBEsol. A measurement from the Fermi level is higher by that level's height over the edge. An IAO charge is an atom's charge in our DFT code's intrinsic atomic orbitals, in HSE06, without the hole. Atoms keep their numbers in the clean stack. A depth counts from the plane that divides two layers, which an interface's own atoms can lie on either side of. Interface 1 is β-Ga₂O₃(001) under amorphous SiO₂. Interface 2 is β-Ga₂O₃(001) over amorphous SiO₂.", "mean_lines": [{"line": "O 1s", "layer": "β-Ga₂O₃", "inner_atoms": 48, "of_which_a_hole_counts_in_the_mean": 3, "shift_eV": "the zero", "O 1s binding energy from the valence edge of β-Ga₂O₃, eV": {"HSE06": 527.9, "r²SCAN": 528.76, "PBEsol": 529.08}, "standard_deviation_of_their_initial_state_shifts_in_PBEsol_eV": 0.36, "slope_of_the_layer's_initial_state_shifts_along_z_in_PBEsol_eV_per_nm": -0.07, "part of the line that is screening by the other layers, in the continuum model, eV": 0.06}, {"line": "O 1s", "layer": "amorphous SiO₂", "inner_atoms": 47, "of_which_a_hole_counts_in_the_mean": 3, "shift_eV": {"HSE06": 0.85, "r²SCAN": 0.89, "PBEsol": 0.86}, "O 1s binding energy from the valence edge of β-Ga₂O₃, eV": {"HSE06": 528.75, "r²SCAN": 529.65, "PBEsol": 529.94}, "standard_deviation_of_their_initial_state_shifts_in_PBEsol_eV": 0.14, "slope_of_the_layer's_initial_state_shifts_along_z_in_PBEsol_eV_per_nm": -0.1, "part of the line that is screening by the other layers, in the continuum model, eV": -0.08}], "atoms_with_a_hole": [{"atom": "O77", "place": "5.1 Å into the β-Ga₂O₃ from interface 1", "bonds_angstrom": {"Ga26": 1.821, "Ga48": 1.928, "Ga43": 1.949}, "bond_angles_degrees": [103, 123, 125], "iao_charge": -0.77, "O 1s shift, eV": {"HSE06": -0.39, "r²SCAN": -0.38, "PBEsol": -0.36}, "parts_of_PBEsol's_shift_eV": {"initial_state": -0.37, "final_state": 0.01}}, {"atom": "O66", "place": "5.1 Å into the β-Ga₂O₃ from interface 1", "bonds_angstrom": {"Ga27": 1.842, "Ga44": 1.932, "Ga42": 1.956}, "bond_angles_degrees": [102, 121, 122], "iao_charge": -0.77, "O 1s shift, eV": {"HSE06": 0.0, "r²SCAN": -0.01, "PBEsol": -0.01}, "parts_of_PBEsol's_shift_eV": {"initial_state": 0.03, "final_state": -0.04}}, {"atom": "O142", "place": "1.1 Å into the β-Ga₂O₃ from interface 1", "bonds_angstrom": {"Ga57": 1.77, "Ga63": 1.819}, "bond_angles_degrees": [144], "iao_charge": -0.78, "O 1s shift, eV": {"HSE06": -0.82, "r²SCAN": -0.79, "PBEsol": -0.74}, "parts_of_PBEsol's_shift_eV": {"initial_state": -0.79, "final_state": 0.05}}, {"atom": "O238", "place": "0.1 Å into the amorphous SiO₂ from interface 1", "bonds_angstrom": {"Si191": 1.651, "Ga57": 1.96, "Ga59": 2.109}, "bond_angles_degrees": [88, 114, 133], "iao_charge": -0.8, "O 1s shift, eV": {"HSE06": 0.76, "r²SCAN": 0.73, "PBEsol": 0.7}, "parts_of_PBEsol's_shift_eV": {"initial_state": 0.38, "final_state": 0.32}}, {"atom": "O153", "place": "0.5 Å into the amorphous SiO₂ from interface 1", "bonds_angstrom": {"Si187": 1.618, "Ga60": 1.821}, "bond_angles_degrees": [130], "iao_charge": -0.86, "O 1s shift, eV": {"HSE06": -0.38, "r²SCAN": -0.36, "PBEsol": -0.36}, "parts_of_PBEsol's_shift_eV": {"initial_state": -0.95, "final_state": 0.59}}, {"atom": "O235", "place": "6.0 Å into the amorphous SiO₂ from interface 1", "bonds_angstrom": {"Si200": 1.602, "Si186": 1.609}, "bond_angles_degrees": [134], "iao_charge": -0.93, "O 1s shift, eV": {"HSE06": 0.71, "r²SCAN": 0.75, "PBEsol": 0.73}, "parts_of_PBEsol's_shift_eV": {"initial_state": -0.83, "final_state": 1.56}}, {"atom": "O269", "place": "6.1 Å into the amorphous SiO₂ from interface 1", "bonds_angstrom": {"Si161": 1.614, "Si173": 1.617}, "bond_angles_degrees": [136], "iao_charge": -0.91, "O 1s shift, eV": {"HSE06": 1.06, "r²SCAN": 1.09, "PBEsol": 1.06}, "parts_of_PBEsol's_shift_eV": {"initial_state": -0.51, "final_state": 1.57}}, {"atom": "O287", "place": "6.2 Å into the amorphous SiO₂ from interface 1", "bonds_angstrom": {"Si165": 1.625, "Si178": 1.629}, "bond_angles_degrees": [130], "iao_charge": -0.93, "O 1s shift, eV": {"HSE06": 0.81, "r²SCAN": 0.85, "PBEsol": 0.82}, "parts_of_PBEsol's_shift_eV": {"initial_state": -0.64, "final_state": 1.46}}, {"atom": "O240", "place": "1.5 Å into the amorphous SiO₂ from interface 2", "bonds_angstrom": {"Si162": 1.601, "Si193": 1.643}, "bond_angles_degrees": [118], "iao_charge": -0.9, "O 1s shift, eV": {"HSE06": 0.84, "r²SCAN": 0.86, "PBEsol": 0.79}, "parts_of_PBEsol's_shift_eV": {"initial_state": -0.45, "final_state": 1.24}}, {"atom": "O141", "place": "0.6 Å into the β-Ga₂O₃ from interface 2", "bonds_angstrom": {"Si171": 1.639, "Ga16": 1.939, "Ga11": 1.962}, "bond_angles_degrees": [105, 120, 131], "iao_charge": -0.82, "O 1s shift, eV": {"HSE06": 0.34, "r²SCAN": 0.35, "PBEsol": 0.33}, "parts_of_PBEsol's_shift_eV": {"initial_state": -0.22, "final_state": 0.55}}, {"atom": "O149", "place": "1.3 Å into the β-Ga₂O₃ from interface 2", "bonds_angstrom": {"Ga4": 1.841, "Ga6": 1.874, "Ga13": 1.919}, "bond_angles_degrees": [115, 122, 123], "iao_charge": -0.75, "O 1s shift, eV": {"HSE06": 0.21, "r²SCAN": 0.21, "PBEsol": 0.22}, "parts_of_PBEsol's_shift_eV": {"initial_state": 0.04, "final_state": 0.18}}, {"atom": "O103", "place": "3.3 Å into the β-Ga₂O₃ from interface 2", "bonds_angstrom": {"Ga31": 1.869, "Ga9": 1.907, "Ga14": 2.018, "Ga23": 2.089}, "iao_charge": -0.75, "O 1s shift, eV": {"HSE06": 0.38, "r²SCAN": 0.38, "PBEsol": 0.36}, "parts_of_PBEsol's_shift_eV": {"initial_state": 0.34, "final_state": 0.02}}], "agreement_of_the_functionals_on_those_shifts": {"margin": 0.1, "all methods": {"on_each_atom's_sign": {"agree": 11, "disagree": 0, "too_close_to_tell": 1}, "on_each_pair's_order": {"agree": 58, "disagree": 0, "too_close_to_tell": 8}}, "r²SCAN against HSE06": {"on_each_atom's_sign": {"agree": 11, "disagree": 0, "too_close_to_tell": 1}, "on_each_pair's_order": {"agree": 59, "disagree": 0, "too_close_to_tell": 7}, "mean_difference": 0.0133, "mean_absolute_difference_as_percent_of_the_mean_size": 3.6, "mean_absolute_difference_in_changes_between_atoms_as_percent_of_their_mean_size": 3.6}, "PBEsol against HSE06": {"on_each_atom's_sign": {"agree": 11, "disagree": 0, "too_close_to_tell": 1}, "on_each_pair's_order": {"agree": 58, "disagree": 0, "too_close_to_tell": 8}, "mean_difference": 0.00167, "mean_absolute_difference_as_percent_of_the_mean_size": 4.8, "mean_absolute_difference_in_changes_between_atoms_as_percent_of_their_mean_size": 6.1}}, "PBEsol's initial-state shifts of all the O atoms, with no hole": [{"layer": "β-Ga₂O₃", "bonded_to": "two Ga", "atoms": 2, "mean_eV": -1.33, "range_eV": [-1.87, -0.79]}, {"layer": "β-Ga₂O₃", "bonded_to": "three Ga", "atoms": 56, "mean_eV": -0.16, "range_eV": [-0.97, 0.37]}, {"layer": "β-Ga₂O₃", "bonded_to": "four Ga", "atoms": 24, "mean_eV": 0.32, "range_eV": [-0.23, 0.89]}, {"layer": "amorphous SiO₂", "bonded_to": "two Ga and one Si", "atoms": 16, "mean_eV": -0.1, "range_eV": [-0.53, 0.38]}, {"layer": "amorphous SiO₂", "bonded_to": "one Ga and one Si", "atoms": 12, "mean_eV": -1.02, "range_eV": [-1.4, -0.75]}, {"layer": "amorphous SiO₂", "bonded_to": "two Si", "atoms": 72, "mean_eV": -0.59, "range_eV": [-0.94, 0.19]}], "median minutes for one hole on 32 CPUs, with each functional starting from the last one's orbitals": {"PBEsol": 8.1, "r²SCAN": 8.1, "HSE06": 62.9}, "run_times": ["single points of the ground state in VASP, in PBEsol, then r²SCAN, then HSE06 (289 atoms): 6,765 s on 32 vCPUs (AMD EPYC).", "single points with a core hole in VASP, in PBEsol, then r²SCAN, then HSE06, 12 runs (289 atoms): 3,290 to 6,202 s each on 32 vCPUs (AMD EPYC, Intel Xeon)."]}